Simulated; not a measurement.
{"material": "amorphous SiO₂/largely crystalline HfO₂ with an oxide layer of 50% Pb and 50% Ti", "family": "dipole layers between amorphous silica and largely crystalline hafnia", "design": {"dopant": "Ti", "codopant": "Pb", "share": 50}, "added_cations_1e14_per_cm2": {"Pb": 3.63, "Ti": 3.63}, "method": "Learned potentials made this structure. NEP89 quenched the two films, and PET-MAD relaxed them, and then, with every mass set to 25 u, melted the middle of the stack at 5000 K, held it at 3200 K for 4.5 ps, cooled it to 1400 K in 9 ps and then to 100 K, and relaxed it. r²SCAN at 500 eV (PAW, Γ point, dipole correction) then relaxed it for up to 12 steps, towards 0.12 eV/Å. Atoms tagged 0 stayed where the potentials put them, and those tagged 2 moved as one body. The undoped stacks' and crystalline oxides' values were calculated beforehand in the DFT code, with the same PAW files. A threshold shift is the vacuum step of a blank, which is the same stack with a layer of HfO₂, less this stack's.", "check_against_measurements": "This method missed its check: for six elements, differences between mean shifts were 0.32 V off, where 0.25 was allowed and predicting no change gives 0.44. That supports a large change's direction, and not its size. The other quantities are unchecked. No measured shift was compared for Pb. Measured with Ti alone, in other stacks: about +0.25 V for 1 nm of its oxide (Maeng et al., Applied Physics Letters 96, 082905, 2010).", "limits": "There is no silicon channel, gate metal or fixed charge, and the layer was put at the interface by hand. The potentials have no explicit long-range electrostatics. PET-MAD's energies favour large dipoles more than r²SCAN's do, so it probably exaggerates differences between layers. The slab's free faces can set its gap. The melt's height is fixed by an assumed volume for each oxide, which the added thickness mostly repeats.", "note": "This is one small glass. Its step scatters from glass to glass by 0.6 to 1.2 V, depending on the layer, so only the mean of many is a prediction. A state's shares are as the DFT code divides it among the atoms, and another division would give other shares.", "zero_of_the_shifts": "The blank only adds HfO₂ to HfO₂, which should shift nothing, yet its vacuum step lies 0.26 ± 0.05 V from that of the stack with no layer, for an unknown cause. So the zero of these shifts is unsure by about that much, and those from the blank were mostly more negative than the measured ones.", "threshold_shift_of_all_cells_V": {"mean": -0.456, "standard_error": 0.061, "cells": 127, "mean_from_the_stack_with_no_layer": -0.196}, "r2SCAN": {"vacuum_step_hafnia_less_silica_eV": -2.289, "slab_gap_eV": 3.225, "highest_filled_state_shares": {"O": 0.74, "Si": 0.03, "Hf": 0.01, "Ti": 0.01, "Pb": 0.21}, "lowest_empty_state_shares": {"O": 0.25, "Si": 0.0, "Hf": 0.12, "Ti": 0.59, "Pb": 0.03}, "threshold_shift_V": 0.362, "largest_force_left_eV_per_angstrom": 0.591, "dopants": {"Pb": {"effective_coordination_number": 2.72, "oxygen_bond_angstrom": 2.316, "share_of_its_oxygens_on_Si": 0.5, "share_of_its_oxygens_on_Hf": 0.4}, "Ti": {"effective_coordination_number": 4.16, "oxygen_bond_angstrom": 1.849, "share_of_its_oxygens_on_Si": 0.35, "share_of_its_oxygens_on_Hf": 0.53}}, "Si_O_Si_bridges": 39, "oxygens_on_one_Si": 18, "O_O_bonds": 0}, "structure_from_the_learned_potentials": {"cell_angstrom": [10.5, 10.5, 29.0], "elements": "O O O O Si O O Si Si Si O O Si O O O O Si Si O O O O O Si Si O Si O O O O O Si Si Si O Si Si Si Si O O O O O O Si O O O O O O O O O O Si Si Si O O Si O O Si O O O Si O O O O O Hf O O Hf O O O O Hf O O O O O O O Hf O Hf O Hf O O Hf O O Hf Hf Hf Hf O Hf Hf O O Hf O O Hf O O O O O O Hf Hf O Hf O O O O O Hf Hf Hf O O Hf O Hf O O Hf O O O O Ti O Ti Ti O O O Pb Ti O Pb O Pb O O Pb O O O", "tags": "10110100000110001001000101100101011111111000110110010101111011101001000121111222212212211111221112221112111221121212212121112112121222221221122211111111111111111111", "positions_angstrom": [[10.184, 8.955, 10.074], [8.428, 9.501, 7.281], [1.22, 2.844, 9.469], [6.076, 1.899, 15.821], [6.46, 1.243, 5.804], [5.018, 4.671, 10.323], [7.334, 5.438, 5.521], [0.918, 10.482, 6.318], [5.293, 10.36, 8.049], [8.407, 6.592, 5.98], [3.147, 2.494, 5.887], [9.979, 6.399, 10.819], [7.11, 8.385, 10.966], [2.041, 4.934, 5.858], [6.105, 4.55, 7.771], [6.341, 0.931, 7.397], [5.231, 0.052, 9.657], [0.314, 2.493, 8.131], [7.405, 8.448, 7.976], [1.812, 0.016, 9.834], [0.814, 1.424, 7.041], [8.409, 8.034, 5.149], [5.873, 8.886, 7.588], [3.861, 6.689, 9.084], [0.693, 5.272, 6.725], [8.215, 10.005, 15.523], [2.247, 1.053, 12.632], [3.574, 0.929, 5.932], [9.287, 2.164, 8.524], [4.93, 2.533, 9.158], [3.861, 0.274, 7.408], [6.474, 6.938, 10.572], [2.281, 0.068, 5.42], [1.024, 9.302, 9.174], [3.06, 5.521, 16.34], [9.924, 7.955, 11.333], [3.858, 2.594, 14.012], [2.238, 6.5, 9.118], [8.665, 2.355, 10.057], [9.458, 4.946, 11.348], [0.07, 8.205, 14.346], [7.872, 6.982, 7.472], [10.147, 10.115, 5.37], [5.003, 0.852, 5.134], [6.104, 9.174, 11.942], [1.858, 7.969, 9.651], [0.218, 3.897, 7.39], [5.555, 1.56, 10.26], [1.273, 9.028, 15.034], [9.927, 5.966, 5.954], [1.153, 6.205, 7.953], [4.181, 4.394, 16.045], [7.592, 0.254, 5.144], [6.061, 5.362, 19.144], [3.555, 4.084, 7.898], [7.136, 1.838, 10.298], [4.404, 7.041, 12.363], [8.716, 3.997, 10.263], [1.618, 3.852, 10.675], [6.264, 4.364, 6.139], [3.441, 2.158, 12.514], [9.54, 1.548, 11.128], [8.431, 8.227, 11.871], [4.898, 4.13, 8.811], [0.344, 4.072, 11.713], [6.743, 2.852, 5.69], [3.355, 4.049, 6.272], [2.047, 5.333, 10.222], [0.94, 9.397, 7.522], [4.732, 4.597, 5.584], [8.635, 9.6, 5.671], [7.536, 8.912, 9.516], [4.574, 9.506, 22.05], [0.883, 7.44, 19.895], [3.048, 5.998, 17.882], [3.301, 0.682, 20.167], [9.759, 6.118, 19.552], [7.343, 0.759, 23.81], [2.045, 9.504, 21.844], [0.803, 2.506, 23.432], [7.343, 7.762, 23.822], [8.568, 0.828, 20.135], [7.343, 4.255, 23.816], [4.9, 4.26, 23.859], [5.428, 10.492, 16.319], [4.9, 7.754, 23.861], [4.578, 2.508, 22.045], [8.355, 7.596, 20.185], [7.69, 2.471, 18.244], [8.819, 4.323, 20.199], [2.875, 2.566, 18.098], [3.47, 0.387, 16.274], [6.048, 2.507, 23.439], [9.822, 9.505, 22.053], [2.399, 5.9, 19.687], [9.099, 4.067, 14.971], [4.382, 9.533, 19.07], [4.901, 0.758, 23.861], [7.294, 6.015, 21.861], [6.047, 9.506, 23.442], [3.916, 7.566, 20.215], [9.908, 9.402, 18.773], [5.615, 8.183, 13.614], [0.798, 6.007, 23.435], [10.268, 5.174, 16.149], [9.446, 2.63, 19.266], [9.874, 3.25, 17.356], [3.46, 7.756, 22.33], [6.042, 6.007, 23.442], [9.49, 6.175, 17.656], [8.734, 1.044, 15.366], [8.707, 7.758, 22.343], [6.084, 4.089, 13.477], [7.293, 9.508, 21.857], [6.061, 6.809, 20.264], [4.577, 6.008, 22.042], [10.155, 4.26, 23.863], [8.555, 5.15, 12.636], [2.096, 7.76, 23.808], [3.296, 4.144, 20.264], [9.823, 6.01, 22.049], [2.934, 8.795, 16.094], [7.989, 9.654, 19.145], [0.71, 1.463, 19.534], [3.463, 4.258, 22.327], [9.23, 9.002, 14.803], [4.698, 8.765, 17.257], [2.05, 2.509, 21.844], [5.542, 0.47, 18.349], [2.096, 4.253, 23.801], [8.099, 2.733, 16.287], [3.465, 0.757, 22.327], [8.711, 4.258, 22.342], [10.156, 0.758, 23.862], [9.826, 2.51, 22.049], [0.802, 9.504, 23.434], [6.75, 9.73, 14.839], [8.713, 0.758, 22.339], [2.096, 0.754, 23.798], [0.783, 4.756, 19.459], [1.061, 9.508, 19.703], [2.047, 6.013, 21.848], [10.154, 7.755, 23.866], [7.298, 2.512, 21.855], [6.19, 8.635, 19.444], [4.782, 6.404, 10.719], [1.671, 4.698, 16.059], [7.458, 5.082, 14.118], [5.303, 3.426, 14.999], [4.738, 1.559, 11.68], [0.32, 8.254, 12.686], [2.821, 3.351, 11.61], [2.088, 2.091, 16.062], [2.369, 2.313, 19.727], [10.418, 6.688, 14.87], [10.465, 1.858, 12.998], [3.151, 6.883, 15.505], [2.99, 9.718, 11.496], [7.756, 9.855, 17.119], [2.378, 9.265, 18.294], [5.747, 3.025, 19.304], [4.3, 9.191, 14.661], [6.795, 6.749, 14.28], [6.848, 4.294, 15.829]]}, "structure_after_r2SCAN": {"cell_angstrom": [10.5, 10.5, 29.0], "elements": "O O O O Si O O Si Si Si O O Si O O O O Si Si O O O O O Si Si O Si O O O O O Si Si Si O Si Si Si Si O O O O O O Si O O O O O O O O O O Si Si Si O O Si O O Si O O O Si O O O O O Hf O O Hf O O O O Hf O O O O O O O Hf O Hf O Hf O O Hf O O Hf Hf Hf Hf O Hf Hf O O Hf O O Hf O O O O O O Hf Hf O Hf O O O O O Hf Hf Hf O O Hf O Hf O O Hf O O O O Ti O Ti Ti O O O Pb Ti O Pb O Pb O O Pb O O O", "tags": "10110100000110001001000101100101011111111000110110010101111011101001000121111222212212211111221112221112111221121212212121112112121222221221122211111111111111111111", "positions_angstrom": [[10.17, 8.973, 9.943], [8.428, 9.501, 7.281], [1.24, 2.842, 9.455], [6.209, 1.816, 15.595], [6.46, 1.243, 5.804], [4.972, 4.658, 10.322], [7.334, 5.438, 5.521], [0.918, 10.482, 6.318], [5.293, 10.36, 8.049], [8.407, 6.592, 5.98], [3.147, 2.494, 5.887], [9.979, 6.424, 10.646], [7.133, 8.254, 10.969], [2.041, 4.934, 5.858], [6.105, 4.55, 7.771], [6.341, 0.931, 7.397], [5.239, 0.057, 9.658], [0.314, 2.493, 8.131], [7.405, 8.448, 7.976], [1.83, 0.014, 9.844], [0.814, 1.424, 7.041], [8.409, 8.034, 5.149], [5.873, 8.886, 7.588], [3.895, 6.692, 8.95], [0.693, 5.272, 6.725], [8.29, 9.873, 15.084], [2.365, 0.965, 12.688], [3.574, 0.929, 5.932], [9.287, 2.164, 8.524], [4.915, 2.532, 9.151], [3.861, 0.274, 7.408], [6.616, 6.752, 10.594], [2.281, 0.068, 5.42], [1.06, 9.309, 9.15], [3.274, 5.566, 15.829], [9.952, 7.966, 11.19], [3.9, 2.587, 14.01], [2.273, 6.504, 9.077], [8.652, 2.368, 10.029], [9.462, 4.99, 11.208], [0.206, 8.052, 14.098], [7.872, 6.982, 7.472], [10.147, 10.115, 5.37], [5.003, 0.852, 5.134], [5.996, 8.92, 11.889], [1.893, 7.969, 9.635], [0.218, 3.897, 7.39], [5.562, 1.567, 10.24], [1.413, 8.743, 14.92], [9.927, 5.966, 5.954], [1.153, 6.205, 7.953], [4.476, 4.493, 15.977], [7.592, 0.254, 5.144], [6.178, 5.276, 18.654], [3.555, 4.084, 7.898], [7.133, 1.859, 10.266], [4.262, 6.882, 12.202], [8.697, 4.014, 10.18], [1.641, 3.87, 10.642], [6.264, 4.364, 6.139], [3.476, 2.124, 12.498], [9.506, 1.562, 11.113], [8.5, 8.253, 11.829], [4.898, 4.13, 8.811], [0.335, 4.141, 11.619], [6.743, 2.852, 5.69], [3.355, 4.049, 6.272], [2.139, 5.327, 10.184], [0.94, 9.397, 7.522], [4.732, 4.597, 5.584], [8.635, 9.6, 5.671], [7.501, 8.848, 9.528], [4.718, 9.5, 21.536], [0.924, 7.386, 19.423], [2.862, 6.358, 17.227], [3.568, 0.783, 19.685], [9.825, 6.082, 19.03], [7.487, 0.754, 23.296], [2.189, 9.498, 21.33], [0.947, 2.5, 22.918], [7.487, 7.756, 23.308], [8.758, 0.814, 19.713], [7.487, 4.249, 23.302], [5.044, 4.254, 23.345], [5.63, 10.36, 15.982], [5.044, 7.748, 23.347], [4.722, 2.502, 21.531], [8.476, 7.539, 19.688], [7.926, 2.363, 17.849], [8.959, 4.288, 19.707], [2.99, 2.638, 17.609], [3.648, 0.259, 16.337], [6.192, 2.501, 22.925], [9.966, 9.5, 21.539], [2.461, 5.932, 19.142], [9.268, 3.901, 14.575], [4.511, 9.517, 18.749], [5.045, 0.753, 23.347], [7.438, 6.009, 21.347], [6.191, 9.5, 22.928], [4.006, 7.513, 19.714], [9.899, 9.398, 18.293], [5.39, 7.929, 13.54], [0.942, 6.001, 22.921], [10.522, 4.978, 15.702], [9.667, 2.577, 18.852], [10.118, 3.078, 16.912], [3.604, 7.751, 21.816], [6.186, 6.002, 22.928], [9.663, 6.024, 17.129], [8.811, 0.91, 14.846], [8.851, 7.752, 21.829], [6.106, 4.09, 13.338], [7.437, 9.502, 21.343], [6.175, 6.703, 19.783], [4.721, 6.003, 21.528], [10.299, 4.254, 23.349], [8.532, 5.258, 12.462], [2.24, 7.754, 23.294], [3.438, 4.206, 19.738], [9.967, 6.004, 21.535], [3.083, 8.641, 15.984], [7.94, 9.714, 18.713], [0.909, 1.361, 19.093], [3.607, 4.252, 21.813], [9.376, 8.836, 14.573], [4.905, 8.648, 16.995], [2.194, 2.503, 21.33], [5.954, 0.317, 18.137], [2.24, 4.248, 23.287], [8.303, 2.587, 15.898], [3.609, 0.751, 21.813], [8.855, 4.253, 21.828], [10.3, 0.752, 23.348], [9.97, 2.504, 21.535], [0.946, 9.498, 22.92], [6.823, 9.579, 14.445], [8.857, 0.752, 21.825], [2.24, 0.749, 23.284], [0.912, 4.711, 18.943], [1.013, 9.487, 19.258], [2.191, 6.007, 21.334], [10.298, 7.749, 23.352], [7.442, 2.507, 21.341], [6.286, 8.564, 19.128], [4.835, 6.417, 10.574], [1.965, 4.684, 15.426], [7.511, 5.086, 13.951], [5.435, 3.406, 14.879], [4.795, 1.596, 11.682], [0.47, 8.252, 12.462], [2.765, 3.3, 11.643], [2.226, 1.8, 15.675], [2.543, 2.332, 19.231], [10.519, 6.489, 14.435], [10.507, 1.93, 12.914], [3.669, 6.881, 14.965], [3.029, 9.664, 11.461], [7.801, 9.825, 16.669], [2.471, 9.202, 18.013], [5.933, 2.91, 18.794], [4.347, 9.316, 14.518], [6.799, 6.698, 14.2], [7.071, 4.184, 15.633]]}, "run_times": ["melt and quench of 2 cells with the learned potential PET-MAD, 64 runs (164 atoms): 3,334 to 6,077 s each on 4 vCPUs (AMD EPYC).", "r²SCAN relaxation, 127 runs (164 atoms): 115 to 1,108 s each on 16 vCPUs (AMD EPYC, Intel Xeon).", "HSE06 single point, 4 runs (164 atoms): 477 to 693 s each on 16 vCPUs (AMD EPYC)."]}